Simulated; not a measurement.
{"formula": "MnU2N3", "space_group": "Immm", "property": "relaxed structure and formation energy", "method": {"name": "r²SCAN", "program": "dft", "known_error": "On compounds of Pa to Cm in our tests, with or without rVV10, it missed over 50 measured formation enthalpies by 0.07 to 0.08 eV per atom and 147 volumes by 2.2% on average."}, "notes": ["A learned potential took the relaxation's first steps, and DFT finished it. No distortion of lower symmetry was looked for, except any that an order of spins or orbitals brings, so the crystal may be unstable against one.", "The values with spin–orbit coupling rest on a further run, with no atom moved and the spins started along c. All the others leave it out. With Pa to Cm we haven't tested the coupling's effect on the formation energy against measurement, and it can differ much between functionals and between programs.", "The hull is built from a list of measured and predicted phases of these elements, in the same method. Most of those were relaxed by a learned potential and then loosely by DFT, which in a few left the potential's cell as it was.", "In our tests the cohesive energies of 22 transition metals missed by 0.4 eV per atom on average, and a compound carries its elements' errors in proportion.", "In our tests the cohesive energies of Th to Cm missed by up to 1 eV per atom.", "The states at the Fermi level are averaged over about 0.1 eV.", "A label such as N1 counts that element's sites, in the structure's order.", "Our list of phases has no other structure of this formula, so none was compared.", "A partly filled 5f shell has several states in r²SCAN, and a calculation can end in one that is up to 0.1 eV per atom above the lowest, with another gap and another ranking of the magnetic orders. In our tests, r²SCAN's volumes for metals with moments on uranium ran from 4% too small to 7% too large. In our tests against measurement, r²SCAN bound U₂N₃ too strongly, by 0.12 to 0.15 eV per atom, though it had UN's formation energy right.", "The moments on uranium are the spins alone, without the orbital moment, which opposes the spin and is usually as large or larger. The real moments on uranium, and their order, may be quite different, and in many such metals they vanish.", "Uranium has no stable isotope, so this crystal is radioactive.", "DFT can miss strong correlation in the 5f bands of uranium, so the real states at the Fermi level may be quite different.", "r²SCAN can give a metal moments that are too large, or that the real one lacks, and can choose the wrong order."], "structure": {"cell": {"a": 3.359, "b": 3.803, "c": 12.154}, "sites": [["Mn", "2a", 0, 0, 0], ["U", "4i", 0, 0, 0.3545], ["N", "2d", 0.5, 0, 0.5], ["N", "4i", 0, 0, 0.1669]], "relaxed_in": "r²SCAN", "before_relaxation": {"source": "a calculated one from the Materials Project", "space_group": "Immm", "cell": {"a": 3.354, "b": 3.804, "c": 12.153}, "sites": [["Mn", "2a", 0, 0, 0], ["U", "4i", 0, 0, 0.3546], ["N", "2d", 0.5, 0, 0.5], ["N", "4i", 0, 0, 0.1672]]}}, "values": {"formation_energy_eV_per_atom": -1.388, "energy_above_hull_meV_per_atom": 2, "cohesive_energy_eV_per_atom": 6.14, "band_gap_eV": 0.0, "states_at_fermi_level_per_eV_per_atom": 0.53, "unenhanced_sommerfeld_coefficient_mJ_per_K2_per_mol_of_atoms": 1.25, "density_g_per_cm3": 12.26, "volume_Å3_per_atom": 12.94, "magnetic_order": "ferrimagnetic", "kind_of_order_is_decided_in_this_method": true, "net_moment_μB_per_formula_unit": 1.56, "formation_energy_with_spin_orbit_eV_per_atom": -1.411, "band_gap_with_spin_orbit_eV": 0.0, "states_at_fermi_level_with_spin_orbit_per_eV_per_atom": 0.51, "dimensions_of_bonding": 3, "is_polar": false, "nearest_neighbours_Å": {"Mn–N": 1.9, "U–N": 2.28}, "neighbours": {"Mn": "4 N (2 at 1.90 and 2 at 2.03 Å) and 8 U at 3.09 Å", "U": "7 N (1 at 2.28, 2 at 2.44 and 4 at 2.55 Å), 4 Mn at 3.09 Å and 9 U at 3.36 to 3.80 Å", "N1": "2 Mn at 1.90 Å (180° apart) and 4 U at 2.44 Å", "N2": "1 Mn at 2.03 Å and 5 U (1 at 2.28 and 4 at 2.55 Å)"}, "shortest_distances_of_other_pairs_Å": {"Mn–Mn": 3.36}, "lowest_mixture_of_other_formulas": [{"formula": "U2N3", "space_group": "Ia-3", "share_of_atoms": 0.833, "formation_energy_eV_per_atom": -1.669, "structure_is_from": "the Materials Project"}, {"formula": "Mn", "share_of_atoms": 0.167}], "energy_above_that_mixture_meV_per_atom": 2}, "measured": ["Measured: density 12.587 g/cm³ (from lattice constants)."], "notes_on_the_results": {"notes": ["Through its 4 N, Mn shares edges with 8 U, and corners with 2 Mn (Mn–N–Mn 180°) and 2 U. Through its 7 N, U shares faces with 2 U, edges with 4 Mn and 7 U, and corners with 1 Mn and 6 U.", "The formation energy is relative to antiferromagnetic δ-Mn (lower in r²SCAN than its usual form), α-U and N₂ molecules.", "The relaxed crystal is itself among the listed phases, one from the Materials Project, and the Materials Project or the COD lists a sample in its space group."]}, "run_times": {"relaxation_and_ground_state": ["r²SCAN single point, 9 runs (6 atoms): from 22 s (576 k-points, light settings) to 94 s (1,125 k-points, spin-polarised) on 4 vCPUs (AMD EPYC), summing to 7.8 min.", "r²SCAN single point, 12 runs (12 atoms, spin-polarised): from 26 s (288 k-points, light settings) to 1.7 min (576 k-points) on 16 vCPUs (AMD EPYC), summing to 9.2 min.", "r²SCAN relaxation, 3 runs (spin-polarised): from 59 s (6 atoms, 480 k-points, 8 steps) to 3.6 min (12 atoms, 576 k-points, 5 steps) on 16 vCPUs (AMD EPYC), summing to 7.4 min.", "r²SCAN single point with band energies (6 atoms, 1,125 k-points, bands at 512 k-points, spin-polarised): 85 s on 16 vCPUs (AMD EPYC).", "r²SCAN single point with density of states (6 atoms, 243 k-points, 1,944-point k-mesh for the density of states, spin-polarised): 16 s on 16 vCPUs (AMD EPYC).", "r²SCAN+SOC single point with density of states (6 atoms, 243 k-points, 1,944-point k-mesh for the density of states): 54 s on 16 vCPUs (AMD EPYC).", "Together these used 5.6 vCPU-hours."]}}